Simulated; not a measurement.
{"formula": "LaMoN3", "space_group": "Ama2", "property": "band gap", "method": {"name": "HSE06, without phonons or spin–orbit coupling, but for the values that name the coupling", "program": "dft", "known_error": "In our tests on 150 semiconductors to which it gave 1 to 4 eV, HSE06 missed the measured gap by 0.3 eV on average, and was up to about 1 eV too narrow in ionic ones."}, "notes": ["HSE06's band edges were sought on its k-mesh, at points where the ground state's bands lie at or near their edges, and where its own levels pointed to a narrower gap. So a place that symmetry doesn't fix is usually taken from those bands, and is only rough.", "Coordinates of k are in the reciprocal axes of the conventional cell."], "structure": {"cell": {"a": 3.956, "b": 14.318, "c": 5.746}, "sites": [["La", "4b", 0.25, 0.1731, 0], ["Mo", "4b", 0.25, 0.4128, 0.0511], ["N", "4b", 0.25, 0.0564, 0.6167], ["N", "4b", 0.25, 0.3134, 0.251], ["N", "4b", 0.25, 0.3618, 0.7684]], "relaxed_in": "r²SCAN", "starting_structure": "a calculated one from the Materials Project"}, "values": {"band_gap_eV": 1.84, "gap_type": "indirect", "valence_top_at": "near k = (0.31, 0.01, 0.01)", "conduction_bottom_at": "zone-boundary point k = (0, 1, 0)", "least_direct_gap_eV": 1.91, "least_direct_gap_at": "zone-boundary point k = (0, 1, 0)", "band_gap_with_spin_orbit_eV": 1.83}, "ground_state": {"method": "r²SCAN", "program": "dft", "energy_above_hull_meV_per_atom": 18, "band_gap_eV": 1.16, "magnetic_order": "none"}, "notes_on_the_results": {"notes": ["The gap with spin–orbit coupling is HSE06's, less the 0.01 eV that the coupling takes from the gap in r²SCAN on this structure.", "The remaining notes are on the crystal's structure and ground state.", "The crystal lies 18 meV per atom above another structure of this formula, one from the Materials Project in space group C2/c."]}, "run_times": {"this_property": ["HSE06 single point with band energies (10 atoms, 96 k-points, bands at 2 k-points): 23 s on 16 vCPUs (AMD EPYC).", "r²SCAN+SOC single point with band energies (10 atoms, 60 k-points, with a search for the band edges over many further k-points): 24 s on 16 vCPUs (AMD EPYC).", "Together these used 13 vCPU-minutes.", "Of these, the runs added for a study of the band edges with spin–orbit coupling (methods run: r²SCAN+SOC) used 6.4 vCPU-minutes.", "A calculation may also rest on runs that weren't added for it."]}}